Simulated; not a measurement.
{"formula": "YNi2P2", "space_group": "I4/mmm", "property": "Bader charges", "method": {"name": "r²SCAN, with Bader's analysis of the density", "program": "our DFT code", "known_error": "In our tests on over 100 crystals, our DFT code's and VASP's mean charges of an element differed by 0.01 e in the median, and by about 0.3 e at most, in perchlorates, where our DFT code's match a calculation with all the electrons."}, "notes": ["A Bader charge is not an oxidation state: in a salt it's usually smaller, and in an alloy it also counts how the atoms share the space.", "Our own script averages the atoms' charges, and gives any maximum of the density on a bond between two like atoms of a non-metal or metalloid to those atoms.", "Electrons between the atoms, as in an electride, count as an atom's unless the density has a maximum there."], "structure": {"cell": {"a": 3.864, "c": 9.327}, "sites": [["Y", "2a", 0, 0, 0], ["Ni", "4d", 0, 0.5, 0.25], ["P", "4e", 0, 0, 0.3757]], "relaxed_in": "r²SCAN", "starting_structure": "a calculated one from the Materials Project"}, "values": {"mean_charges_e": {"Y": 1.73, "Ni": -0.06, "P": -0.81}, "mean_basin_volumes_Å3": {"Y": 13.8, "Ni": 11.5, "P": 16.4}}, "ground_state": {"method": "r²SCAN", "program": "our DFT code", "energy_above_hull_meV_per_atom": 0, "magnetic_order": "none"}, "run_times": {"this_property": ["Our DFT code, r²SCAN single point with Bader charges (5 atoms, 1,600 k-points): 7 s on 4 vCPUs (AMD EPYC)."]}}